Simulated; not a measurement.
{"formula": "Ba3Sn2MoO9", "space_group": "C2/m", "property": "electric field gradients and quadrupole couplings", "method": {"name": "r²SCAN+U (U = 2.7 eV on Mo)", "program": "dft", "known_error": "In our tests on 74 crystals, none a known magnet or with a U, 83 quadrupole couplings lay typically 10% from the measured ones, but small ones can be far off, and in four salts with nearly degenerate d orbitals Fe's Mössbauer splittings were mostly 1.6 to 3 times too large."}, "notes": ["The gradients are for atoms at rest. Vzz is the tensor's principal value of largest size. A coupling is the size of eQVzz/h, for the isotope's tabulated quadrupole moment Q (Stone, IAEA, INDC(NDS)-0833, 2021). A site's number counts its element's sites in the structure's order.", "Spin–orbit coupling is left out, which can move the gradients at and beside Sn. In our tests it moved some heavy elements' by next to nothing, and Bi's in Bi₂Se₃ by over half.", "The gradients are those of the magnetic state, whose order, uneven filling of the orbitals or slight distortion can give a site a gradient or an asymmetry that the structure's symmetry forbids. Where it makes a site's atoms differ, the largest is given. An NQR line leaves out the hyperfine field of that order, which would split it.", "The remaining notes are on the crystal's structure and ground state.", "The gap in r²SCAN+U may be too narrow, but a U on Mo or W can also open a gap in a crystal that is really a metal.", "r²SCAN+U can choose the wrong magnetic order, or give one to a crystal that really has none.", "With a U, an order of the d orbitals can distort a crystal far more than it really does."], "caution": "The crystal's structure or ground state is in some doubt; see the notes after the results.", "structure": {"cell": {"a": 10.138, "b": 5.801, "c": 7.14, "beta": 90.74}, "sites": [["Ba", "2a", 0, 0, 0], ["Ba", "4i", 0.332, 0, 0.6652], ["Sn", "4i", 0.3338, 0, 0.1672], ["Mo", "2c", 0, 0, 0.5], ["O", "2b", 0, 0.5, 0], ["O", "4e", 0.25, 0.25, 0], ["O", "4i", 0.1718, 0, 0.3349], ["O", "8j", 0.0793, 0.2471, 0.6663]], "relaxed_in": "r²SCAN+U (U = 2.7 eV on Mo)", "starting_structure": "a calculated one from the Alexandria database"}, "values": {"sites": {"Ba1": {"Vzz_1e21_V_per_m2": -0.88, "asymmetry": 0.79, "isotope": "137Ba", "quadrupole_coupling_size_MHz": 5.05, "highest_NQR_line_MHz": 2.78}, "Ba2": {"Vzz_1e21_V_per_m2": 2.5, "asymmetry": 0.27, "isotope": "137Ba", "quadrupole_coupling_size_MHz": 14.3, "highest_NQR_line_MHz": 7.23}, "Sn": {"Vzz_1e21_V_per_m2": -1.82, "asymmetry": 0.07}, "Mo": {"Vzz_1e21_V_per_m2": -10.7, "asymmetry": 0.09, "isotope": "95Mo", "quadrupole_coupling_size_MHz": 5.7, "highest_NQR_line_MHz": 1.71}, "O1": {"Vzz_1e21_V_per_m2": 10.8, "asymmetry": 0.01, "Vzz_axis": "towards a neighbouring Sn", "isotope": "17O", "quadrupole_coupling_size_MHz": 6.67, "highest_NQR_line_MHz": 2.0}, "O2": {"Vzz_1e21_V_per_m2": 10.4, "asymmetry": 0.03, "Vzz_axis": "towards a neighbouring Sn", "isotope": "17O", "quadrupole_coupling_size_MHz": 6.45, "highest_NQR_line_MHz": 1.94}, "O3": {"Vzz_1e21_V_per_m2": 9.28, "asymmetry": 0.0, "Vzz_axis": "along its bonds to Mo and Sn", "isotope": "17O", "quadrupole_coupling_size_MHz": 5.74, "highest_NQR_line_MHz": 1.72}, "O4": {"Vzz_1e21_V_per_m2": 7.53, "asymmetry": 0.5, "Vzz_axis": "along its bonds to Mo and Sn", "isotope": "17O", "quadrupole_coupling_size_MHz": 4.66, "highest_NQR_line_MHz": 1.34}}}, "ground_state": {"method": "r²SCAN+U", "program": "dft", "energy_above_hull_meV_per_atom": 17, "magnetic_order": "antiferromagnetic"}, "notes_on_the_results": {"notes": ["By Löwdin's projections, O1's p orbital along the axis of Vzz holds 1.52 electrons, and the two across it 1.78 each on average; O2's p orbital along the axis of Vzz holds 1.53 electrons, and the two across it 1.78 each on average; O3's p orbital along the axis of Vzz holds 1.54 electrons, and the two across it 1.76 each on average. These counts move charge from anions to cations, so they compare only between sites with like neighbours, and to about 0.03 electron. In our tests such counts followed large changes of a gradient, but not always those of about 10%.", "The remaining notes are on the crystal's structure and ground state.", "The crystal's relaxation began in space group P-3m1 with 15 atoms in the primitive cell, and didn't keep that symmetry.", "The electrons with a U may settle in several states, and this is the lowest that a search found in this cell."]}, "run_times": {"this_property": ["r²SCAN+U single point with electric field gradients (30 atoms, 90 k-points, spin-polarised): 55 s on 16 vCPUs (AMD EPYC).", "r²SCAN+U single point (30 atoms, 90 k-points, spin-polarised): 76 s on 16 vCPUs (AMD EPYC).", "Together these used 35 vCPU-minutes."]}}